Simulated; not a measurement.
{"material": "amorphous Ti₅₉Mo₂₇Pd₁₄", "family": "amorphous metals", "design": {"base": "Ti", "second": "Pd", "second_percent": 14, "third": "Mo", "third_percent": 27, "fourth": null, "fourth_percent": 0}, "nominal_atomic_percent": {"Mo": 27.0, "Pd": 14.0, "Ti": 59.0}, "method": "One cell of this glass, which learned potentials quenched from the melt and DFT then relaxed. One cell's values scatter about the glass's. So fast a quench leaves more disorder than a real glass has, and the composition may really crystallise or unmix. VASP then calculated the cells in r²SCAN at one k-point, without spin. A cell counts as relaxed if no force is over 0.15 eV/Å. For the moduli, our DFT code relaxed the atoms of this cell further, to a tolerance of 0.01 eV/Å, in r²SCAN at one k-point, at VASP's volume and with spin treated as in VASP. No atom moved by more than 0.04 Å. Our DFT code then relaxed the atoms again under each of six strains, at ±1%. A cell gives no moduli if an atom then moves by over 0.15 Å. One k-point is coarse for a metal, so a finer mesh could move the moduli either way. The moduli are Voigt's averages, an upper bound. Neighbours are counted within the mean of their solid-angle shells, and their means are over the atoms. The mean bond length averages each kind of bond's median. The formation energy is from the elements' crystals and molecules, whose runs had their own cutoff and k-meshes, with no correction.", "check_against_measurements": {"summary": "Against measurements on amorphous metals, this method's mean error, and its root-mean-square error in a change, were: density 3% high and 9% (31 cases); Young's modulus 9% low and 17% (58 cases, and 2 with no value). Over amorphous materials of all sorts, they were 1% high and 2% for 50 bond lengths, and 1% high and 13% for 53 coordination numbers. No formation energy or thermal conductivity was compared. Magnetisations were compared almost only for alloys rich in Fe, Co and Ni. The spins start parallel, so a dilute alloy can keep a moment here and really be no ferromagnet, as Co₄₅Y₅₅ did, with 0.12 T. Moduli for which DFT relaxed the atoms under strain, as here, weren't compared with measurements. In those that were, a learned potential proposed how the atoms shift, which relaxes them less fully, and so gives stiffer values. So this record's method is probably further below measured moduli, on average, than that comparison shows.", "properties": {"density": {"bar": "missed, with an error in a change of 9%, against a bar of 5.5% and 80% for predicting no change", "least_change_taken_as_resolved": "10%"}, "Young's modulus": {"bar": "unchecked", "least_change_taken_as_resolved": "22%"}}}, "atoms_in_the_cell": {"Mo": 27, "Pd": 14, "Ti": 59}, "density_g_per_cm3": 6.979, "youngs_modulus_gpa": 90.125, "mean_coordination": 12.6, "mean_bond_length_angstrom": 2.891, "formation_energy_ev_per_atom": -0.057, "bulk_modulus_gpa": 149.52, "shear_modulus_gpa": 32.198, "failures": [], "structure_from_the_learned_potential": {"cubic_cell_side_angstrom": 11.81, "positions_angstrom": {"Mo": [[6.733, 6.838, 8.116], [5.351, 4.094, 5.094], [11.752, 8.016, 10.635], [6.495, 0.479, 1.468], [4.543, 9.091, 4.463], [8.193, 10.963, 6.794], [10.477, 5.265, 10.025], [2.799, 7.151, 11.239], [11.225, 6.682, 8.052], [11.501, 2.989, 1.364], [1.006, 8.313, 1.671], [6.066, 6.676, 10.433], [7.044, 4.927, 2.948], [3.844, 2.001, 4.781], [3.46, 8.865, 2.078], [3.827, 1.999, 1.298], [10.44, 9.364, 8.418], [9.469, 9.908, 10.911], [3.062, 8.607, 6.48], [2.032, 3.764, 0.534], [1.737, 11.208, 2.112], [10.962, 7.537, 3.283], [10.678, 10.999, 6.457], [0.086, 1.249, 8.434], [11.113, 0.665, 2.285], [4.589, 1.694, 7.787], [9.379, 6.322, 4.891]], "Pd": [[1.071, 3.125, 5.442], [5.205, 3.606, 9.563], [7.413, 8.445, 0.165], [6.678, 10.956, 4.201], [1.851, 6.158, 6.933], [1.409, 10.607, 7.161], [7.363, 1.811, 10.508], [8.112, 5.84, 0.409], [0.695, 4.943, 3.087], [4.107, 11.136, 0.472], [7.657, 2.171, 7.799], [4.22, 4.781, 11.644], [8.67, 2.61, 2.391], [10.888, 0.896, 11.064]], "Ti": [[3.141, 11.442, 9.13], [9.131, 11.781, 9.149], [1.978, 7.453, 4.316], [10.744, 2.871, 3.954], [9.966, 1.782, 6.557], [4.525, 6.509, 6.377], [2.106, 9.694, 11.371], [0.138, 3.201, 10.585], [1.673, 8.285, 8.841], [3.32, 3.911, 7.167], [9.396, 3.713, 0.106], [0.235, 0.612, 4.796], [2.533, 2.552, 9.5], [0.217, 3.69, 7.857], [2.138, 1.284, 6.898], [6.405, 3.394, 0.62], [9.047, 0.521, 4.118], [2.008, 10.247, 4.415], [7.428, 9.275, 9.084], [5.905, 9.539, 2.042], [6.274, 2.163, 3.254], [7.644, 4.561, 9.849], [11.124, 10.171, 3.469], [6.858, 10.952, 11.309], [4.252, 11.18, 6.243], [0.131, 5.722, 0.55], [6.363, 1.235, 5.767], [5.504, 6.593, 1.12], [7.038, 6.296, 5.424], [4.803, 1.301, 10.767], [1.438, 5.456, 9.791], [8.871, 0.811, 0.547], [3.996, 6.037, 9.046], [11.416, 10.402, 0.625], [1.712, 0.87, 11.756], [9.779, 5.181, 2.612], [7.852, 7.452, 2.828], [11.641, 8.46, 5.908], [4.47, 4.135, 2.559], [8.912, 7.991, 7.003], [2.695, 6.142, 1.917], [8.141, 3.591, 5.074], [8.659, 10.308, 1.926], [1.822, 2.226, 2.892], [4.826, 6.671, 3.657], [4.787, 8.884, 11.189], [4.572, 8.872, 8.475], [11.61, 5.493, 5.462], [6.128, 11.656, 8.474], [9.18, 5.052, 7.479], [8.963, 7.196, 9.81], [10.001, 7.799, 0.774], [8.835, 9.41, 4.692], [2.82, 4.805, 4.589], [4.238, 11.708, 3.192], [6.255, 4.317, 7.366], [9.68, 2.755, 9.202], [0.275, 10.777, 9.669], [6.346, 9.041, 6.335]]}}, "structure_relaxed_by_dft": {"cubic_cell_side_angstrom": 11.799, "positions_angstrom": {"Mo": [[6.77, 6.855, 8.067], [5.366, 4.052, 5.109], [11.785, 8.017, 10.691], [6.533, 0.578, 1.488], [4.509, 9.093, 4.404], [8.252, 10.954, 6.712], [10.444, 5.233, 10.081], [2.769, 7.17, 11.22], [11.225, 6.704, 8.073], [11.405, 2.984, 1.433], [1.006, 8.33, 1.755], [6.103, 6.658, 10.403], [7.031, 4.892, 2.866], [3.754, 1.935, 4.874], [3.459, 8.839, 2.044], [3.69, 2.043, 1.17], [10.442, 9.33, 8.391], [9.461, 9.913, 10.937], [3.069, 8.583, 6.406], [1.946, 3.86, 0.578], [1.681, 11.21, 2.1], [10.912, 7.499, 3.307], [10.757, 10.983, 6.436], [0.252, 1.265, 8.524], [11.04, 0.604, 2.346], [4.627, 1.741, 7.715], [9.278, 6.246, 4.84]], "Pd": [[1.071, 3.093, 5.437], [5.299, 3.573, 9.556], [7.383, 8.446, 0.147], [6.541, 11.076, 4.192], [1.842, 6.15, 6.931], [1.484, 10.532, 7.251], [7.392, 1.742, 10.541], [8.196, 5.865, 0.384], [0.67, 4.967, 3.071], [4.139, 11.138, 0.515], [7.656, 2.204, 7.871], [4.18, 4.734, 11.568], [8.632, 2.571, 2.384], [10.916, 0.889, 11.027]], "Ti": [[3.148, 11.509, 9.174], [9.122, 11.726, 9.08], [1.94, 7.35, 4.31], [10.686, 2.94, 4.042], [9.968, 1.794, 6.566], [4.519, 6.462, 6.344], [2.16, 9.724, 11.345], [0.193, 3.225, 10.594], [1.777, 8.207, 8.835], [3.294, 3.931, 7.184], [9.338, 3.615, 0.129], [0.232, 0.61, 4.753], [2.626, 2.594, 9.599], [0.198, 3.706, 7.839], [2.131, 1.243, 6.862], [6.371, 3.459, 0.541], [9.014, 0.568, 4.16], [1.962, 10.217, 4.414], [7.391, 9.23, 9.049], [5.893, 9.553, 2.05], [6.2, 2.127, 3.317], [7.666, 4.54, 9.869], [11.012, 10.11, 3.537], [6.832, 10.943, 11.279], [4.252, 11.184, 6.216], [0.121, 5.792, 0.59], [6.485, 1.286, 5.832], [5.533, 6.531, 1.085], [6.987, 6.334, 5.298], [4.832, 1.264, 10.79], [1.47, 5.453, 9.851], [8.943, 0.733, 0.531], [4.028, 6.005, 9.033], [11.421, 10.348, 0.645], [1.722, 0.836, 11.674], [9.733, 5.188, 2.556], [7.78, 7.452, 2.758], [11.719, 8.403, 5.913], [4.539, 4.127, 2.564], [8.985, 8.035, 6.877], [2.745, 6.13, 1.901], [8.154, 3.601, 5.046], [8.631, 10.3, 1.932], [1.751, 2.216, 2.853], [4.797, 6.663, 3.608], [4.824, 8.863, 11.128], [4.538, 9.002, 8.462], [11.591, 5.476, 5.484], [6.087, 11.609, 8.447], [9.246, 5.038, 7.48], [9.016, 7.258, 9.788], [9.957, 7.826, 0.815], [8.492, 9.438, 4.554], [2.825, 4.722, 4.548], [4.127, 11.741, 3.14], [6.265, 4.372, 7.349], [9.736, 2.72, 9.218], [0.288, 10.716, 9.669], [6.287, 9.031, 6.325]]}}, "run_times": ["tight r²SCAN relaxation in our DFT code, 4 runs (100 atoms): 54 to 146 s each on 16 vCPUs (AMD EPYC, Intel Xeon).", "r²SCAN relaxations in our DFT code at a strain of each sign, 12 runs (100 atoms): 77 to 158 s each on 16 vCPUs (AMD EPYC)."]}